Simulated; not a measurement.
{"formula": "Na2LiTaS4", "space_group": "P-42m", "property": "Bader charges", "method": {"name": "r²SCAN+rVV10, with Bader's analysis of the density", "program": "our DFT code", "known_error": "In our tests on over 100 crystals, our DFT code's and VASP's mean charges of an element differed by 0.01 e in the median, and by about 0.3 e at most, in perchlorates, where our DFT code's match a calculation with all the electrons."}, "notes": ["A Bader charge is not an oxidation state: in a salt it's usually smaller, and in an alloy it also counts how the atoms share the space.", "Our own script averages the atoms' charges, and gives any maximum of the density on a bond between two like atoms of a non-metal or metalloid to those atoms.", "The values leave out spin–orbit coupling.", "The remaining notes are on the crystal's structure and ground state.", "The gap in r²SCAN+rVV10 is typically 20 to 30% too narrow, by our tests."], "structure": {"cell": {"a": 6.82, "c": 6.043}, "sites": [["Na", "2e", 0.5, 0, 0], ["Li", "1b", 0.5, 0.5, 0.5], ["Ta", "1d", 0.5, 0.5, 0], ["S", "4n", 0.3099, 0.3099, 0.223]], "relaxed_in": "r²SCAN+rVV10", "starting_structure": "a calculated one from the Open Quantum Materials Database"}, "values": {"mean_charges_e": {"Na": 0.87, "Li": 0.89, "Ta": 2.03, "S": -1.16}, "mean_basin_volumes_Å3": {"Na": 11.0, "Li": 3.8, "Ta": 14.7, "S": 41.5}}, "ground_state": {"method": "r²SCAN+rVV10", "program": "our DFT code", "energy_above_hull_meV_per_atom": 106, "magnetic_order": "none"}, "notes_on_the_results": {"notes": ["The basins leave out 27% of the cell, where the density is under 0.001 electrons per bohr³."]}, "run_times": {"this_property": ["Our DFT code, r²SCAN+rVV10 single point with Bader charges (8 atoms, 128 k-points): 12 s on 4 vCPUs (Intel Xeon)."]}}